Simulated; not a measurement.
{"formula": "Y3Ru2Sn", "space_group": "P4/mmm", "property": "optical response and colour of a metal", "method": {"name": "r²SCAN", "program": "dft", "known_error": "In our tests on 21 metals, its reflectance near 633 nm missed the measured one by 4 percentage points in the median, but by 19 to 28 in copper, TiN and AuAl₂, and in an earlier test by 38 in VN."}, "notes": ["The spectrum is that of independent particles, without local fields or spin–orbit coupling. The free electrons' damping isn't calculated, but taken as 0.1 eV. The transitions between bands are smeared by 0.1 eV, and their lifetimes, which would smooth peaks and dips, are left out.", "A reflectance is a flat surface's at normal incidence, and the colour is that of its mirror reflection in daylight. They and ε are means over polarisations. The film is free-standing and has that mean ε, and the sunlight is AM1.5G. The sphere is far smaller than the wavelength, and a value for a range is a mean over photon energy. The dip is the lowest clear local minimum from 390 to 750 nm, and its place is only rough.", "The lowest plasmon is taken as the first energy at which ε₁ rises through zero with an ε₂ under 2, or under 5 if that zero is sharp. The strongest peak of energy loss can lie far higher. Over 8 eV ε₁ often grazes zero, so the plasmon can be many eV wide, and another zero could have counted. Its energy hasn't been tested against measurement."], "values": {"unscreened_plasma_energy_of_free_electrons_eV": 4.82, "least_unscreened_plasma_energy_over_polarisations_eV": 4.33, "polarisation_of_plasmon_and_onset": "across c", "lowest_plasmon_eV": 12.6, "interband_onset_eV": null, "reflectance_percent": {"450 nm": 47, "550 nm": 47, "633 nm": 53, "650 nm": 55}, "permittivity_at_633_nm": {"ε1": -2.0, "ε2": 16}, "dip_in_reflectance": {"wavelength_nm": 530, "reflectance_percent": 46}, "interband_ε2": {"0.5 eV": 13, "0.75 eV": 16, "1 eV": 35, "1.25 eV": 42, "1.5 eV": 24, "2 eV": 16, "3 eV": 14, "5 eV": 6.6}, "plasmonic_quality_−ε1/ε2_at_633_nm": 0.12, "colour_CIELAB": {"L*": 75, "a*": 4, "b*": 1, "C*": 4}, "sunlight_absorbed_by_an_opaque_piece_percent": 43, "daylight_through_a_10_nm_film_percent": 29, "width_of_hyperbolic_range_eV": 0.0, "absorption_of_a_small_sphere_in_water_um2_per_um3": {"400 to 700 nm": 16, "700 to 1350 nm": 4.8}, "mean_interband_ε2_from_800_to_2500_nm": 28}, "structure": {"cell": {"a": 3.496, "c": 10.729}, "sites": [["Y", "1a", 0, 0, 0], ["Y", "2g", 0, 0, 0.3043], ["Ru", "2h", 0.5, 0.5, 0.1587], ["Sn", "1d", 0.5, 0.5, 0.5]], "relaxed_in": "r²SCAN", "starting_structure": "a calculated one from the Alexandria database"}, "ground_state": {"method": "r²SCAN", "program": "dft", "energy_above_hull_meV_per_atom": 87, "magnetic_order": "none"}, "notes_on_the_results": {"notes": ["The free electrons' plasma energy is 4.82 eV (5.0 across c and 4.3 along c). The plasmon is given for light polarised across c, where the crystal conducts best. That polarisation's ε₁ first rises through zero at 0.84 eV, but with an ε₂ of 22 that is too damped to count as a plasmon. The lowest zero that is sharp, or has little loss, is the plasmon at 12.60 eV.", "Up to 8 eV, the mean ε₂ of the transitions between bands has a local peak of 46 at 1.2 eV. For light polarised across c, the ε₂ of the transitions between bands is already over 1 at 0.3 eV, the lowest energy that is looked at, so no onset is given. A clear window, in which it stays under 1 just above the plasmon, is looked for only where the plasmon lies under 5 eV.", "The absorption of a small sphere of it in water has no strong, clear peak between 0.5 and 5 eV, but rises to 77 μm² per μm³ by 5 eV. The sphere's plasmon needs ε₁ near −3.5 and a small ε₂.", "From 3.43 eV to 3.71 eV, ε₁ is negative for one polarisation and positive for another, and that is the widest of several such stretches. But to count as hyperbolic it has to be larger in size than ε₂ in both, and no such range is 0.05 eV wide. Within that stretch it comes nearest at 3.55 eV, where ε is 1.7 + 16i across c and −1.8 + 17i along c."]}, "run_times": {"this_property": ["r²SCAN single point with independent-particle optics (6 atoms, 486 k-points, 104 bands, k·p interpolation between the k-points): 81 s on 4 vCPUs (AMD EPYC)."]}}